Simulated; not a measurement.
{"formula": "NaPb2InCl6", "space_group": "R3", "property": "orbital make-up of the electronic states", "method": {"name": "r²SCAN+rVV10, with Löwdin's projections of the states", "program": "our DFT code", "known_error": "In our tests on 61 crystals, our DFT code and VASP agreed within 0.05 eV on a centre and 1 point on a share nine times in ten, but another choice of orbitals often changes a share by 10 to 60% of itself, and typically moves a centre by 0.1 eV, or by 0.3 for an early metal's d and 0.7 for a metal's p."}, "notes": ["Our DFT code projects the states on free atoms' orbitals, made orthogonal by Löwdin's method, and our own script averages over energy, so counts and shares are approximate.", "A shell's centre is the mean energy of the middle 80% of its filled states, over all its element's atoms, and its marks are the means around their 10% and 90% points. Its count includes its share of the bonds, so a formally empty shell has one too.", "Energies are from the valence-band top, and states are counted down to −17 eV. A shell may have gaps between its marks, so its centre is a mean and needn't be a level. Weight in a distant band can pull a mark far out, and the centre too.", "The shares of the highest filled and the lowest empty state are means over any states that are degenerate with them. Those within 0.3 eV can differ, since a flatter band nearby can outweigh that state.", "The rest of the states lies in shells that aren't named, such as most elements' outer s, or in no orbital, as between the atoms. Most metals' empty p shells aren't projected on, so their neighbours' counts and shares take in part of that weight.", "These states are calculated without spin–orbit coupling, which would split In 5p and Pb 6p.", "The remaining notes are on the crystal's structure and ground state.", "Without spin–orbit coupling, the gap in r²SCAN+rVV10 of a halide of Tl or Pb is typically about 10% too narrow.", "With spin–orbit coupling a gap in r²SCAN+rVV10 is usually too narrow, so it needn't be nearer the real one than the gap without."], "caution": "The crystal's structure or ground state is in some doubt; see the notes after the results.", "values": {"filled_shells": {"Pb 6s": {"electrons_per_atom": 1.9, "centre_eV": -6.74, "lower_mark_eV": -8.6, "upper_mark_eV": -1.3}, "Pb 6p": {"electrons_per_atom": 1.3, "centre_eV": null, "lower_mark_eV": null, "upper_mark_eV": -2.3}, "In 5s": {"electrons_per_atom": 1.9, "centre_eV": -1.91, "lower_mark_eV": -4.4, "upper_mark_eV": -0.1}, "In 5p": {"electrons_per_atom": 0.8, "centre_eV": null, "lower_mark_eV": null, "upper_mark_eV": -1.6}, "Cl 3p": {"electrons_per_atom": 5.5, "centre_eV": -2.59, "lower_mark_eV": -4.0, "upper_mark_eV": -1.5}}, "shares_within_0.3_eV_of_the_valence_band_top_percent": {"In 5s": 50, "Cl 3p": 44, "In 5p": 2, "Pb 6p": 1, "Pb 6s": 1, "the rest": 2}, "shares_within_0.3_eV_of_the_conduction_band_bottom_percent": {"Pb 6p": 54, "In 5p": 23, "Cl 3p": 10, "In 5s": 2, "Pb 6s": 1, "the rest": 10}, "shares_of_the_highest_filled_state_percent": {"In 5s": 46, "Cl 3p": 46, "In 5p": 3, "Pb 6p": 2, "Pb 6s": 1, "the rest": 1}, "shares_of_the_lowest_empty_state_percent": {"Pb 6p": 54, "In 5p": 24, "Cl 3p": 8, "In 5s": 2, "Pb 6s": 1, "the rest": 10}}, "structure": {"cell": {"a": 7.657, "c": 17.155}, "sites": [["Na", "3a", 0, 0, 0], ["Pb", "3a", 0, 0, 0.2262], ["Pb", "3a", 0, 0, 0.7105], ["In", "3a", 0, 0, 0.4714], ["Cl", "9b", 0.0375, 0.3954, 0.2703], ["Cl", "9b", 0.0867, 0.7054, 0.7821]], "relaxed_in": "r²SCAN+rVV10", "starting_structure": "a calculated one from the Alexandria database"}, "ground_state": {"method": "r²SCAN+rVV10", "program": "our DFT code", "energy_above_hull_meV_per_atom": 70, "magnetic_order": "none"}, "notes_on_the_results": {"notes": ["Part of Pb 6p lies far down, among the s bands, which pull its lower mark down to −14.9 eV, and can pull its centre too, which comes out at −5.00 eV, so neither is given as a value.", "Part of In 5p lies far down, among the s bands, which pull its lower mark down to −15.0 eV, and can pull its centre too, which comes out at −5.23 eV, so neither is given as a value.", "The remaining notes are on the crystal's structure and ground state.", "The crystal's relaxation moved far from the starting structure."]}, "run_times": {"this_property": ["Our DFT code, r²SCAN+rVV10 single point with density of states (10 atoms, 4×4×4 k-mesh, 9×9×9 k-mesh for the density of states): 36 s on 16 vCPUs (Intel Xeon)."]}}